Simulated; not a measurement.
{"formula": "HfZr2Ni4Sb4", "space_group": "I-42m", "property": "Seebeck coefficient against doping and temperature", "of": {"carriers": "holes"}, "method": {"name": "Boltzmann equation at a constant relaxation time, on HSE06's bands with spin–orbit coupling, as our own script fitted them to its levels and r²SCAN's", "program": "The DFT code and BoltzTraP2 26.3.1", "known_error": "In our tests on 16 doped crystals with gaps under 1 eV in r²SCAN, it missed 66 measured coefficients by 20 μV/K in the median, and nine in ten by under 70."}, "notes": ["BoltzTraP2 interpolated the bands from 330 k-points that symmetry leaves distinct, and misses further points near the edges by about 3 meV.", "In an intermetallic compound of a transition metal, HSE06 can make the gap far too wide.", "Each mass is that of one parabolic band with as many holes and the same conductivity or Seebeck coefficient. Those are of the holes alone, and count the undoped crystal's own among them.", "The values without an axis are for grains of all orientations side by side.", "While one sign of carrier conducts, the coefficient depends on how the relaxation time changes with energy, and not on its length. The second set of values has scattering in proportion to the density of states, which in doped crystals missed measurements by more, nearly always falling short, and sometimes had the wrong sign.", "The highest power factor is sought among the dopings of 10¹⁷ to 10²¹ per cm³ that give the coefficient the carriers' own sign, and leave the Fermi level within 0.5 eV of the gap.", "Doping only moves the Fermi level in the static crystal's bands, which is crude at 10²¹ per cm³. Phonon drag and polarons are left out, and whether the crystal can be so doped or so heated isn't calculated."], "caution": "Some of these results are doubtful; see the notes after them.", "values": {"net_doping_per_cm3": [1e+18, 1e+19, 1e+20, 1e+21], "seebeck_coefficient_microvolt_per_K": {"300 K": [582, 385, 195, 67], "600 K": [674, 482, 287, 121], "900 K": [142, 501, 341, 159]}, "seebeck_coefficient_with_scattering_by_density_of_states_microvolt_per_K": {"300 K": [530, 333, 146, 27], "600 K": [604, 416, 222, 61], "900 K": [-94, 404, 273, 97]}, "seebeck_coefficient_by_axis_microvolt_per_K": {"a": {"300 K": [576, 378, 189, 61], "600 K": [667, 472, 278, 112], "900 K": [276, 503, 330, 149]}, "c": {"300 K": [663, 464, 262, 94], "600 K": [724, 546, 347, 157], "900 K": [-175, 489, 388, 193]}}, "conductivity_over_relaxation_time_1e18_per_ohm_m_s": {"300 K": [0.043, 0.43, 4.3, 36], "600 K": [0.039, 0.39, 3.8, 33], "900 K": [0.11, 0.35, 3.3, 29]}, "conductivity_over_relaxation_time_by_axis_1e18_per_ohm_m_s": {"a": {"300 K": [0.06, 0.6, 5.8, 45], "600 K": [0.051, 0.5, 4.9, 40], "900 K": [0.12, 0.43, 4.1, 34]}, "c": {"300 K": [0.0095, 0.097, 1.2, 20], "600 K": [0.016, 0.15, 1.6, 20], "900 K": [0.1, 0.19, 1.8, 19]}}, "undoped_seebeck_coefficient_microvolt_per_K": {"600 K": -9, "900 K": -52}, "undoped_seebeck_coefficient_with_scattering_by_density_of_states_microvolt_per_K": {"600 K": -295, "900 K": -248}, "undoped_seebeck_coefficient_by_axis_microvolt_per_K": {"a": {"600 K": 257, "900 K": 100}, "c": {"600 K": -522, "900 K": -332}}, "undoped_conductivity_over_relaxation_time_1e18_per_ohm_m_s": {"600 K": 0.0041, "900 K": 0.11}, "undoped_conductivity_over_relaxation_time_by_axis_1e18_per_ohm_m_s": {"a": {"600 K": 0.004, "900 K": 0.11}, "c": {"600 K": 0.0042, "900 K": 0.12}}, "undoped_carriers_of_each_sign_per_cm3": {"600 K": 5.1e+16, "900 K": 1.5e+18}, "fermi_level_below_the_valence_band_top_eV": {"300 K": [-0.11, -0.05, 0.02, 0.16], "600 K": [-0.28, -0.16, -0.04, 0.14], "900 K": [-0.42, -0.3, -0.12, 0.1]}, "conductivity_mass_in_electron_masses": {"300 K": [0.65, 0.65, 0.66, 0.78], "600 K": [0.73, 0.73, 0.74, 0.85], "900 K": [0.84, 0.84, 0.85, 0.96]}, "seebeck_mass_in_electron_masses": {"300 K": [2.0, 2.0, 2.0, 2.3], "600 K": [2.1, 2.1, 2.1, 2.3], "900 K": [2.2, 2.2, 2.2, 2.2]}, "highest_power_factor_over_relaxation_time_1e10_W_per_m_K2_s": {"300 K": 18, "600 K": 49, "900 K": 74}, "doping_at_that_power_factor_per_cm3": {"300 K": 3e+20, "600 K": 7e+20, "900 K": 9e+20}, "seebeck_coefficient_at_that_power_factor_microvolt_per_K": {"300 K": 118, "600 K": 142, "900 K": 164}, "gap_of_these_bands_eV": 0.82}, "structure": {"cell": {"a": 6.059, "c": 11.991}, "sites": [["Hf", "2a", 0, 0, 0], ["Zr", "4d", 0, 0.5, 0.25], ["Ni", "8i", 0.239, 0.239, 0.1283], ["Sb", "4c", 0, 0.5, 0], ["Sb", "4e", 0, 0, 0.2624]], "relaxed_in": "r²SCAN", "starting_structure": "a calculated one from the Open Quantum Materials Database"}, "ground_state": {"method": "r²SCAN", "program": "dft", "energy_above_hull_meV_per_atom": 1, "magnetic_order": "none"}, "notes_on_the_results": {"notes": ["The bands are r²SCAN's, corrected by a fit to HSE06's own levels at 47 k-points. Near the edges the fit misses a point that is left out of it by about 10 meV, on average.", "The bands have a gap of 0.82 eV, against a gap of 0.76 eV in r²SCAN with spin–orbit coupling. HSE06 was made self-consistent on a thin k-mesh, which can widen a narrow gap by about 0.05 eV.", "Within 0.3 eV of their top, the valence bands have maxima at the zone-boundary point k = (0.5, 0.5, 0) (2 valleys), at Γ (one valley, 0.02 eV lower) and at Γ (one valley, 0.04 eV lower). Here k is in the reciprocal axes of the conventional cell. Near the valence band's top the fit misses one of HSE06's own levels by 29 meV, so a valley there may be only the fit's, and the holes' masses and coefficients may be well off. Valleys with a barrier of under 15 meV between them count as one.", "The undoped crystal's own electrons and holes change the coefficient by 10 μV/K or more up to 10¹⁹ per cm³ at 900 K, and the second set's often at heavier doping and lower temperature too. Those values hang on the gap, and on giving electrons and holes the same relaxation time.", "The undoped values hang on the gap, and the coefficient above all on the assumption that electrons and holes have the same relaxation time. At 600 K they hold only for a perfect crystal, since a real one's defects can outnumber so few carriers. At 300 K the gap is too wide for the sums to give them.", "The remaining notes are on the crystal's structure and ground state.", "Without spin–orbit coupling, a narrow gap in r²SCAN of a compound of Sb, Te, Hg or Tl can be too wide as well as too narrow."]}, "run_times": {"this_property": ["r²SCAN+SOC single point with band energies, 9 runs (11 atoms, 5×5×5 k-mesh): from 17 s (bands at 17 k-points) to 1.8 min (bands at 78 k-points) on 16 vCPUs, summing to 7.7 min.", "Gaussian-process model of a hybrid's correction to the bands, 4 runs: 3 to 4 s each on 4 vCPUs (AMD EPYC), summing to 13 s.", "HSE06+SOC single point with band energies, 4 runs (11 atoms, 16 k-points, light settings): from 1.8 min (bands at 9 k-points) to 11 min (bands at 12 k-points) on 16 vCPUs, summing to 21 min.", "BoltzTraP2, band interpolation and Boltzmann transport (11 atoms, 18 bands, 330 irreducible k-points): 17 s on 4 vCPUs (AMD EPYC).", "BoltzTraP2, band interpolation and search for valleys (11 atoms, 18 bands, 330 irreducible k-points): 16 s on 4 vCPUs (AMD EPYC).", "Together these used 7.7 vCPU-hours."]}}